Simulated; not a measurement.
{"formula": "Y2Rh12Si7", "space_group": "P-3", "property": "core-level shift in X-ray photoemission", "of": {"line": "Si 2p", "reference": "silicon, in space group 227"}, "method": {"name": "r²SCAN without spin–orbit coupling, with a core electron lifted to the Fermi level on one atom in a supercell of 63 atoms, and the valence electrons relaxed (ΔSCF). Our own script subtracts the reference crystal's result", "program": "VASP 6.6.1, with our DFT code and pydefect 0.10.1 for a charged supercell's images", "known_error": "In our tests on 43 lines of metals it missed the measured shifts by 0.3 eV on average, and Pd's and Pt's in intermetallics were about 0.6 too high."}, "notes": ["The reference is counted from its valence band's top, so the shift is higher than it would be from its Fermi level, by up to its gap. The reference's hole is corrected for its periodic images, and that is subtracted with it.", "The sites of Si are numbered as the structure lists them, and a value without a site is the mean over its atoms.", "A positive shift is a higher binding energy than the reference's. The initial-state part is from the level's depth in the ground state, and the screening part is positive where the hole is screened less well than in the reference. Satellites, vibrations and surfaces are left out.", "The level's depth is from the crystal's own cell, and the screening part from two runs of the supercell with the same settings, with the hole and without. There the hole's atom is a species of its own, and the others may have softer PAW files.", "The reference was calculated at its measured structure."], "values": {"binding_energy_from_the_fermi_level_eV": 98.86, "binding_energy_shift_eV": 0.07, "initial_state_part_eV": 0.23, "screening_part_eV": -0.16, "binding_energy_from_the_fermi_level_by_site_eV": {"Si1": 98.91, "Si2": 98.85}, "binding_energy_shift_by_site_eV": {"Si1": 0.12, "Si2": 0.06}, "initial_state_part_by_site_eV": {"Si1": 0.37, "Si2": 0.2}, "screening_part_by_site_eV": {"Si1": -0.25, "Si2": -0.14}, "counted_from": "the Fermi level", "reference_counted_from": "the valence band's top"}, "structure": {"cell": {"a": 9.66, "c": 3.833}, "sites": [["Y", "2d", "1/3", "2/3", 0.249], ["Rh", "6g", 0.0626, 0.4431, 0.7483], ["Rh", "6g", 0.1191, 0.2622, 0.2441], ["Si", "1a", 0, 0, 0], ["Si", "6g", 0.1098, 0.7098, 0.7485]], "relaxed_in": "r²SCAN", "starting_structure": "a calculated one from the Alexandria database"}, "ground_state": {"method": "r²SCAN", "program": "our DFT code", "energy_above_hull_meV_per_atom": 0, "magnetic_order": "none"}, "run_times": {"this_property": ["Our DFT code, r²SCAN DFPT permittivity and Born charges with their ground state (2 atoms, 9×9×9 k-mesh, further k-points of its own for the field's response): 3 s on 4 vCPUs (AMD EPYC).", "pydefect, image-charge correction: 2 s on 4 vCPUs (AMD EPYC).", "Its runs, timed or not, include those on its reference."]}}